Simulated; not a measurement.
{"formula": "RbZnBP2O8", "space_group": "P-1", "property": "lattice thermal conductivity", "of": {"temperature_K": 600}, "method": {"name": "the phonons' Boltzmann equation with three-phonon, four-phonon and isotope scattering, and wave-like tunnelling between branches, on forces from r²SCAN", "program": "The DFT code, phono3py 4.13 and FourPhonon 1.3, with our own scripts for the force constants", "known_error": "In our test of r²SCAN near 300 K on 7 crystals with such strongly damped phonons, it was typically a factor of 1.4 from the measured value, and mostly too low."}, "notes": ["The conductivity is a mean over directions, for the perfect lattice as it is at 0 K, whether or not that survives to this temperature.", "The force constants were fitted to the forces in 142 randomly displaced supercells, with Born charges found by perturbation theory with r²SCAN.", "The strongest bonds set the cubic forces' share, which says little of a loosely held atom.", "The carriers' medians are weighted by the heat that each mode carries, and that of the free path needn't be the product of the other two. These medians follow whichever modes still carry the heat, so more scattering can raise them.", "The carriers' speed along a direction is only its part that way, and the figures that name no direction are of the mean.", "Branches are counted from the lowest at each wavevector.", "The phonons' mesh has 245 wavevectors, and a listed mode's share of the heat is that of all its equivalent wavevectors together. The modes nearest Γ also stand for the longer waves that the mesh misses, so their shares, and those of the lowest frequencies, depend on the mesh. The four-phonon rates are sampled at random, so the lifetime and share of a mode that is scattered mostly that way can be far off.", "Tunnelling between branches is in the conductivity, and is left out of the shares of the heat and of the medians.", "Wavevectors q are in the reciprocal axes of the conventional cell.", "The remaining notes are on the crystal's structure and ground state.", "The gap in r²SCAN is typically 20 to 30% too narrow, by our tests."], "caution": "Some of these results are doubtful; see the notes after them.", "values": {"conductivity_W_per_m_K": 1.1, "conductivity_by_axis_W_per_m_K": {"a": 1.4, "b": 0.87, "c": 1.0}, "principal_conductivities_W_per_m_K": [0.72, 0.99, 1.4], "isotopically_pure_conductivity_W_per_m_K": 1.1, "conductivity_in_100_nm_grains_W_per_m_K": 1.0, "conductivity_by_axis_within_one_100_nm_grain_W_per_m_K": {"a": 1.4, "b": 0.83, "c": 0.96}, "frequency_below_which_heat_is_carried_in_100_nm_grains_cm-1": {"50%": 57, "90%": 869}, "percent_of_heat_by_the_lowest_three_branches_in_100_nm_grains": 48, "lattice_thermal_diffusivity_mm2_per_s": 0.41, "isochoric_heat_capacity_MJ_per_m3_K": 2.58, "heat_carriers": {"median_free_path_nm": 1.9, "median_speed_km_per_s": 2.2, "median_lifetime_ps": 1.4, "percent_of_heat_capacity_that_carries_half_the_heat": 1.2}, "heat_carriers_along_the_best_direction": {"median_speed_km_per_s": 1.6, "median_lifetime_ps": 0.42, "percent_of_heat_capacity_that_carries_half_the_heat": 2.9}, "heat_carriers_along_the_worst_direction": {"median_speed_km_per_s": 1.5, "median_lifetime_ps": 2.6, "percent_of_heat_capacity_that_carries_half_the_heat": 0.24}, "frequency_below_which_heat_is_carried_cm-1": {"50%": 50, "90%": 700}, "percent_of_heat_by_frequency_cm-1": {"0 to 200": 71, "200 to 400": 7, "400 to 600": 5, "600 to 800": 7, "800 to 1000": 5, "1000 to 1200": 5}, "percent_of_heat_by_branch": {"1": 22, "2": 19, "3": 11, "4": 3, "5": 2, "6": 2, "7 to 78": 41}, "modes_that_carry_the_most_heat": [{"branch": 1, "at": "q = (0, 1/7, −1/5)", "equivalent_wavevectors": 2, "frequency_cm-1": 20, "speed_km_per_s": 2.7, "lifetime_ps": 10, "percent_of_heat": 3.2}, {"branch": 1, "at": "q = (1/7, 0, 0)", "equivalent_wavevectors": 2, "frequency_cm-1": 16, "speed_km_per_s": 2.7, "lifetime_ps": 12, "percent_of_heat": 2.6}, {"branch": 2, "at": "q = (1/7, 0, 0)", "equivalent_wavevectors": 2, "frequency_cm-1": 26, "speed_km_per_s": 3.7, "lifetime_ps": 6.0, "percent_of_heat": 2.5}, {"branch": 2, "at": "q = (1/7, −1/7, 0)", "equivalent_wavevectors": 2, "frequency_cm-1": 20, "speed_km_per_s": 2.7, "lifetime_ps": 10, "percent_of_heat": 2.5}, {"branch": 2, "at": "q = (0, 1/7, 0)", "equivalent_wavevectors": 2, "frequency_cm-1": 17, "speed_km_per_s": 2.8, "lifetime_ps": 8.4, "percent_of_heat": 2.2}, {"branch": 1, "at": "q = (0, 1/7, 0)", "equivalent_wavevectors": 2, "frequency_cm-1": 14, "speed_km_per_s": 2.2, "lifetime_ps": 13, "percent_of_heat": 2.2}, {"branch": 3, "at": "q = (1/7, −1/7, 0)", "equivalent_wavevectors": 2, "frequency_cm-1": 33, "speed_km_per_s": 3.9, "lifetime_ps": 3.7, "percent_of_heat": 1.9}, {"branch": 2, "at": "q = (1/7, 0, −1/5)", "equivalent_wavevectors": 2, "frequency_cm-1": 30, "speed_km_per_s": 3.1, "lifetime_ps": 4.7, "percent_of_heat": 1.8}], "heat_capacity_weighted_anharmonic_linewidth_percent_of_frequency": 7.5, "that_linewidth_without_four_phonon_scattering_percent": 4.3, "cubic_forces_at_classical_thermal_displacements_percent_of_harmonic": 19, "four_phonon_percent_of_heat_carrying_phonons_scattering": 28, "tunnelling_percent_of_conductivity": 55}, "structure": {"cell": {"a": 7.46, "b": 7.632, "c": 7.855, "alpha": 118.78, "beta": 101.7, "gamma": 103.62}, "sites": [["Rb", "2i", 0.229, 0.3367, 0.0852], ["Zn", "2i", 0.3016, 0.7058, 0.7585], ["B", "2i", 0.2016, 0.9251, 0.4314], ["P", "2i", 0.0499, 0.2211, 0.4158], ["P", "2i", 0.465, 0.8877, 0.2234], ["O", "2i", 0.0519, 0.7515, 0.4225], ["O", "2i", 0.0935, 0.818, 0.7797], ["O", "2i", 0.095, 0.0127, 0.3353], ["O", "2i", 0.2379, 0.4206, 0.5201], ["O", "2i", 0.3036, 0.8139, 0.3005], ["O", "2i", 0.3356, 0.0967, 0.6467], ["O", "2i", 0.4118, 0.6993, 0.0009], ["O", "2i", 0.4808, 0.1006, 0.2484]], "relaxed_in": "r²SCAN", "starting_structure": "a measured one from the Crystallography Open Database"}, "ground_state": {"method": "r²SCAN", "program": "dft", "energy_above_hull_meV_per_atom": 0, "magnetic_order": "none"}, "notes_on_the_results": {"notes": ["The direction of the lowest principal value lies 14° from the normal to a and c.", "The conductivity would be 22% higher without four-phonon scattering, and unchanged in the relaxation-time approximation.", "Our own correction for the longest sound waves, which phono3py's mesh samples poorly, gives 7% of the conductivity.", "The grains' walls are taken to scatter every phonon. The conductivity in grains includes 0.58 W/(m K) of tunnelling, which was calculated again with the walls' scattering added to the modes' widths. The values by axis within one grain include tunnelling.", "Tunnelling isn't calculated again for the mean values without four-phonon scattering and with one isotope of each element, but is held at 0.58 W/(m K).", "By the fitted force constants, the lowest optical mode at Γ is 50 cm⁻¹, with 96% of its kinetic energy on Rb; and the lowest mode of the waves that double the cell, at q = (0, 1/2, 0), is 32 cm⁻¹, moving the atoms mostly along a, with 43% of its kinetic energy on Rb, 28% on O, 14% on P and 14% on Zn. Under 40 cm⁻¹ the fit can be off by tens of cm⁻¹, and can hide a weak instability. A mode can be low because its atoms are heavy, so these shares needn't show which atom is held most loosely.", "At 600 K its phonons are strongly damped. Heat then also shifts their frequencies, which is left out, and can change the value by a third or more.", "A separate calculation of its harmonic spectrum, by frozen waves, found no imaginary mode at its own wavevectors."]}, "run_times": {"this_property": ["Drawing of randomly displaced supercells: 6 s on 4 vCPUs (AMD EPYC).", "r²SCAN single point, 138 runs: from 4 s (104 atoms, 2 k-points) to 36 s (130 atoms, 9 k-points) on 16 vCPUs, summing to 25 min.", "r²SCAN single point, 8 runs: from 17 s to 27 s (both of those: 78 atoms, 2 k-points) on 4 vCPUs (Intel Xeon), summing to 3.2 min.", "r²SCAN DFPT permittivity and Born charges with their ground state (26 atoms, 3×3×3 k-mesh, further k-points of its own for the field's response): 11 s on 16 vCPUs (AMD EPYC).", "phono3py and FourPhonon, phonon Boltzmann transport with three-phonon scattering and randomly sampled four-phonon processes, after a fit of force constants to given forces (26 atoms, 245 three-phonon q-points): 21 min on 16 vCPUs (Intel Xeon).", "Together these used 13 vCPU-hours."]}}